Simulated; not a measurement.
{"formula": "U2Mo", "space_group": "Fmmm", "property": "orbital make-up of the electronic states", "method": {"name": "r²SCAN, with Löwdin's projections of the states", "program": "our DFT code", "known_error": "In our tests on 61 crystals, our DFT code and VASP agreed within 0.05 eV on a centre and 1 point on a share nine times in ten, but another choice of orbitals often changes a share by 10 to 60% of itself, and typically moves a centre by 0.1 eV, or by 0.3 for an early metal's d and 0.7 for a metal's p."}, "notes": ["Our DFT code projects the states on free atoms' orbitals, made orthogonal by Löwdin's method, and our own script averages over energy, so counts and shares are approximate.", "A shell's centre is the mean energy of the middle 80% of its filled states, over all its element's atoms, and its marks are the means around their 10% and 90% points. Its count includes its share of the bonds, so a formally empty shell has one too.", "Energies are from the Fermi level, and states are counted down to −12 eV, or −17 for U 6d and Mo 4d. A shell may have gaps between its marks, so its centre is a mean and needn't be a level. Weight in a distant band can pull a mark far out, and the centre too.", "In reality the 5f states of U are much changed by spin–orbit coupling and by correlation, which are left out, so their figures are only a rough guide.", "Densities of states are of both spins, and are converged to about 5%, except beside narrow peaks and in dips. Those at the Fermi level are averaged over about 0.1 eV, so beside a steep edge they take in its tail.", "The rest of the states lies in shells that aren't named, such as most elements' outer s, or in no orbital, as between the atoms. Most metals' empty p shells aren't projected on, so their neighbours' counts and shares take in part of that weight.", "The d shell of U is wide enough to take in part of the neighbours' states, so its weight in the filled states and at the Fermi level can be too high.", "The remaining notes are on the crystal's structure and ground state.", "A real form can lie above another if it is made at high pressure or temperature. DFT can also misrank two forms, as r²SCAN puts rutile above anatase, and hcp Co above bcc.", "DFT can miss strong correlation in the 5f bands of uranium, so the real states at the Fermi level may be quite different.", "r²SCAN can give a metal moments that are too large, or that the real one lacks, and can choose the wrong order."], "caution": "The crystal's structure or ground state is in some doubt; see the notes after the results.", "values": {"filled_shells": {"U 6d": {"electrons_per_atom": 2.8, "centre_eV": -2.38, "lower_mark_eV": -3.9, "upper_mark_eV": -0.8}, "U 5f": {"electrons_per_atom": 3.0, "centre_eV": -1.04, "lower_mark_eV": -2.6, "upper_mark_eV": -0.2}, "Mo 4d": {"electrons_per_atom": 5.0, "centre_eV": -1.9, "lower_mark_eV": -3.3, "upper_mark_eV": -0.7}}, "states_at_the_fermi_level_per_eV_per_atom": 1.53, "mean_states_per_eV_per_atom_in_ranges_from_the_fermi_level": {"−1.5 to 0 eV": 1.69, "−0.3 to 0 eV": 1.81, "0 to 0.3 eV": 1.53, "0 to 1.5 eV": 2.35}, "shares_at_the_fermi_level_percent": {"U 5f": 74, "U 6d": 11, "Mo 4d": 11, "the rest": 4}, "states_at_the_fermi_level_per_eV_per_atom_of_its_element": {"U 6d": 0.26, "U 5f": 1.7, "Mo 4d": 0.49}}, "structure": {"cell": {"a": 4.555, "b": 5.1, "c": 9.73}, "sites": [["U", "8i", 0, 0, 0.3208], ["Mo", "4a", 0, 0, 0]], "relaxed_in": "r²SCAN", "starting_structure": "a measured one from the Crystallography Open Database"}, "ground_state": {"method": "r²SCAN", "program": "our DFT code", "energy_above_hull_meV_per_atom": 88, "magnetic_order": "antiferromagnetic"}, "notes_on_the_results": {"notes": ["Within 1.5 eV of the Fermi level the density of states, per eV and atom and averaged over about 0.1 eV, is highest (3.25) at +1.45 eV. Within 1.5 eV of the Fermi level it is lowest (1.21) at −0.65 eV.", "The remaining notes are on the crystal's structure and ground state.", "The crystal's relaxation began in space group I4/mmm with 3 atoms in the primitive cell, and didn't keep that symmetry.", "Another structure of this formula, one from Alexandria in space group P6/mmm, lies 43 meV per atom below the crystal.", "Against the structure on which the magnetic orders were first compared, the lowest one's relaxation strains the crystal by up to 6.0%."]}, "run_times": {"this_property": ["Our DFT code, r²SCAN single point with density of states (6 atoms, 567 k-points, 3,328-point k-mesh for the density of states, spin-polarised): 66 s on 16 vCPUs (AMD EPYC)."]}}